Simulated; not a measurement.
{"formula": "CaCoF6", "space_group": "R-3", "property": "lattice thermal conductivity", "of": {"temperature_K": 300}, "method": {"name": "the phonons' Boltzmann equation with three-phonon, four-phonon and isotope scattering but none by spins, and wave-like tunnelling between branches, on forces from r²SCAN+U", "program": "The DFT code, phono3py 4.13 and FourPhonon 1.3, with our own scripts for the force constants", "known_error": "In our test of r²SCAN near 300 K on 7 crystals with such strongly damped phonons, it was typically a factor of 1.4 from the measured value, and mostly too low. None of those was a metal or a magnet, or held hydrogen."}, "notes": ["The crystal is taken as perfectly ordered, and any mixing of its elements on one kind of site, as in a solid solution, would usually lower the conductivity, and greatly if their masses differ widely.", "The conductivity is a mean over directions, for the perfect lattice as it is at 0 K, whether or not that survives to this temperature.", "The force constants were fitted to the forces in 170 randomly displaced supercells, with Born charges found by perturbation theory with PBEsol+U, on the crystal as relaxed in that, with a U of 3.32 eV on Co.", "The forces are those of the ferromagnetic state that was calculated, at 0 K. Heat that the spins carry is left out, and so is their scattering of phonons. That scattering would lower the lattice's part, above all where the spins are disordered. In our test at 300 K, MnF₂, MnO and MnTe, and NiO and Fe₂O₃ with a U, came out at 0.7 to 1.4 times their measured conductivities, but Cr₂O₃ at 3.4 times.", "The strongest bonds set the cubic forces' share, which says little of a loosely held atom.", "The carriers' medians are weighted by the heat that each mode carries, and that of the free path needn't be the product of the other two. These medians follow whichever modes still carry the heat, so more scattering can raise them.", "Branches are counted from the lowest at each wavevector.", "The phonons' mesh has 1,089 wavevectors, and a listed mode's share of the heat is that of all its equivalent wavevectors together. The modes nearest Γ also stand for the longer waves that the mesh misses, so their shares, and those of the lowest frequencies, depend on the mesh. The four-phonon rates are sampled at random, so the lifetime and share of a mode that is scattered mostly that way can be far off.", "Tunnelling between branches is in the conductivity, and is left out of the shares of the heat and of the medians.", "The heat capacity and the diffusivity too are the vibrations' alone.", "Wavevectors q are in the reciprocal axes of the conventional cell.", "The remaining notes are on the crystal's structure and ground state.", "In our tests on five chlorides and bromides, the gap in r²SCAN with a U was up to 1.5 eV too narrow. We have tested no fluoride, whose gap may be several eV too narrow.", "r²SCAN+U can choose the wrong magnetic order, or give one to a crystal that really has none."], "caution": "Some of these results are doubtful; see the notes after them.", "values": {"conductivity_W_per_m_K": 1.7, "conductivity_by_axis_W_per_m_K": {"a": 1.5, "b": 1.5, "c": 2.2}, "isotopically_pure_conductivity_W_per_m_K": 1.7, "conductivity_in_100_nm_grains_W_per_m_K": 1.5, "conductivity_by_axis_within_one_100_nm_grain_W_per_m_K": {"a": 1.3, "b": 1.3, "c": 1.9}, "frequency_below_which_heat_is_carried_in_100_nm_grains_cm-1": {"50%": 45, "90%": 236}, "percent_of_heat_by_the_lowest_three_branches_in_100_nm_grains": 73, "lattice_thermal_diffusivity_mm2_per_s": 0.68, "isochoric_heat_capacity_MJ_per_m3_K": 2.56, "heat_carriers": {"median_free_path_nm": 10, "median_speed_km_per_s": 3.1, "median_lifetime_ps": 3.5, "percent_of_heat_capacity_that_carries_half_the_heat": 0.77}, "frequency_below_which_heat_is_carried_cm-1": {"50%": 40, "90%": 224}, "percent_of_heat_by_frequency_cm-1": {"0 to 50": 64, "50 to 100": 15, "100 to 150": 7, "150 to 200": 1, "200 to 250": 6, "250 to 300": 2, "300 to 350": 2, "over 350": 3}, "percent_of_heat_by_branch": {"1": 27, "2": 31, "3": 19, "4": 4, "5": 3, "6": 3, "7 to 24": 14}, "modes_that_carry_the_most_heat": [{"branch": 2, "at": "q = (1/11, 0, 0)", "equivalent_wavevectors": 6, "frequency_cm-1": 21, "speed_km_per_s": 4.6, "lifetime_ps": 15, "percent_of_heat": 7.9}, {"branch": 3, "at": "q = (1/11, 0, 0)", "equivalent_wavevectors": 6, "frequency_cm-1": 28, "speed_km_per_s": 4.9, "lifetime_ps": 10, "percent_of_heat": 6.4}, {"branch": 1, "at": "q = (1/11, 0, 0)", "equivalent_wavevectors": 6, "frequency_cm-1": 10, "speed_km_per_s": 3.6, "lifetime_ps": 11, "percent_of_heat": 3.6}, {"branch": 2, "at": "q = (0, 1/11, 1/3)", "equivalent_wavevectors": 6, "frequency_cm-1": 28, "speed_km_per_s": 4.0, "lifetime_ps": 8.8, "percent_of_heat": 3.5}, {"branch": 3, "at": "q = (0, 0, 1/3)", "equivalent_wavevectors": 2, "frequency_cm-1": 38, "speed_km_per_s": 4.4, "lifetime_ps": 14, "percent_of_heat": 3.2}, {"branch": 2, "at": "q = (1/11, 0, 1/3)", "equivalent_wavevectors": 6, "frequency_cm-1": 37, "speed_km_per_s": 4.4, "lifetime_ps": 3.9, "percent_of_heat": 1.9}, {"branch": 1, "at": "q = (2/11, −1/11, 1/3)", "equivalent_wavevectors": 6, "frequency_cm-1": 27, "speed_km_per_s": 3.3, "lifetime_ps": 8.1, "percent_of_heat": 1.8}, {"branch": 3, "at": "q = (1/11, 0, 1/3)", "equivalent_wavevectors": 6, "frequency_cm-1": 47, "speed_km_per_s": 4.5, "lifetime_ps": 3.4, "percent_of_heat": 1.8}], "heat_capacity_weighted_anharmonic_linewidth_percent_of_frequency": 6.2, "cubic_forces_at_classical_thermal_displacements_percent_of_harmonic": 17, "four_phonon_percent_of_heat_carrying_phonons_scattering": 31, "tunnelling_percent_of_conductivity": 21}, "structure": {"cell": {"a": 5.105, "c": 13.934}, "sites": [["Ca", "3a", 0, 0, 0], ["Co", "3b", 0, 0, 0.5], ["F", "18f", -0.0097, 0.2807, 0.5737]], "relaxed_in": "r²SCAN+U (U = 2.3 eV on Co)", "starting_structure": "a calculated one from the Materials Project"}, "ground_state": {"method": "r²SCAN+U", "program": "dft", "energy_above_hull_meV_per_atom": 0, "magnetic_order": "ferromagnetic", "kind_of_order_is_decided_in_this_method": false}, "notes_on_the_results": {"notes": ["Those differ slightly, which adds to the error of any difference between the runs, and can by itself fail a check.", "The conductivity would be 45% higher without four-phonon scattering, and 1% higher in the relaxation-time approximation.", "Our own correction for the longest sound waves, which phono3py's mesh samples poorly, gives 11% of the conductivity.", "The grains' walls are taken to scatter every phonon. The conductivity in grains includes 0.36 W/(m K) of tunnelling, which was calculated again with the walls' scattering added to the modes' widths. The values by axis within one grain include tunnelling.", "Tunnelling isn't calculated again for the mean values without four-phonon scattering and with one isotope of each element, but is held at 0.36 W/(m K).", "By the fitted force constants, the lowest optical mode at Γ is 118 cm⁻¹, with 100% of its kinetic energy on F; and the lowest mode of the waves that double the cell, at q = (0, 1/2, 1), is 43 cm⁻¹, moving the atoms mostly perpendicular to c, with 52% of its kinetic energy on F, 29% on Co and 20% on Ca. A mode can be low because its atoms are heavy, so these shares needn't show which atom is held most loosely.", "At 300 K its phonons are strongly damped. Heat then also shifts their frequencies, which is left out, and can change the value by a third or more.", "A separate calculation of its harmonic spectrum, by frozen waves, found no imaginary mode at its own wavevectors.", "The remaining notes are on the crystal's structure and ground state.", "The magnetic order is undecided, since the lowest states are too close to rank with confidence.", "The gap depends on the order: in r²SCAN+U and on the same k-points, another state, with opposed spins and no net moment, has a gap that is 0.14 eV wider."]}, "run_times": {"this_property": ["Drawing of randomly displaced supercells: 1 s on 4 vCPUs (AMD EPYC).", "r²SCAN+U single point, 112 runs (spin-polarised): from 15 s (32 atoms, 12 k-points) to 86 s (40 atoms, 9 k-points) on 16 vCPUs, summing to 74 min.", "r²SCAN+U single point, 59 runs (spin-polarised): from 25 s (24 atoms, 12 k-points) to 4.5 min (40 atoms, 6 k-points) on 4 vCPUs (AMD EPYC), summing to 71 min.", "r²SCAN+U single point, 2 runs (spin-polarised): 5.0 min (32 atoms, 12 k-points) and 5.3 min (40 atoms, 9 k-points) on 16 vCPUs (AMD EPYC).", "r²SCAN+U single point (24 atoms, 18 k-points, spin-polarised): 12 min on 4 vCPUs (AMD EPYC).", "PBEsol+U single point, 5 runs (8 atoms, spin-polarised): from 5 s (4×4×4 k-mesh, light settings) to 15 s (7×7×7 k-mesh) on 4 vCPUs (AMD EPYC), summing to 40 s.", "PBEsol+U search for the lowest filling of the orbitals, 2 runs (8 atoms, 3×3×3 k-mesh, spin-polarised, light settings): 4 to 18 s each on 4 vCPUs (AMD EPYC).", "PBEsol+U relaxation (8 atoms, 98 k-points, spin-polarised, 6 steps): 15 s on 4 vCPUs (AMD EPYC).", "PBEsol+U single point with band energies, 2 runs (8 atoms, 7×7×7 k-mesh, spin-polarised): 14 s (bands at 26 k-points) and 21 s (bands at 92 k-points) on 4 vCPUs (AMD EPYC).", "PBEsol+U DFPT permittivity and Born charges with their ground state (8 atoms, 162 k-points, further k-points of its own for the field's response, spin-polarised): 20 s on 16 vCPUs (AMD EPYC).", "phono3py and FourPhonon, phonon Boltzmann transport with three-phonon scattering and randomly sampled four-phonon processes, after a fit of force constants to given forces (8 atoms, 1,089 three-phonon q-points): 3.1 min on 16 vCPUs (AMD EPYC).", "Together these used 29 vCPU-hours."]}}